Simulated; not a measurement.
{"formula": "Mn2CoAl", "space_group": "F-43m", "property": "vacancy", "of": {"defect": "Al vacancy", "charge": 0}, "method": {"name": "r²SCAN supercell, relaxed in a fixed cell", "program": "dft", "known_error": "In 25 pure metals the vacancy's energy was 0.3 eV from the measured one on average and up to 1.1 eV off; no alloy or metallic compound was checked, and of magnetic compounds only two oxides, whose O vacancies were 0.3 and 0.9 eV too high."}, "notes": ["It is in a ferrimagnetic supercell of 64 atoms that repeats every 10.1 Å.", "In the compound the chemical potential of Al is at most its element's, and wherever it is lower, the vacancy costs less by as much.", "The remaining notes are on the crystal's structure and ground state.", "A real form can lie above another if it is made at high pressure or temperature. DFT can also misrank two forms, as r²SCAN puts rutile above anatase, and hcp Co above bcc.", "r²SCAN puts the magnetic metals Cr, Fe and Co too low in energy beside many of their compounds, so one that has been made can seem unstable, most of all where that element is among its competing phases.", "r²SCAN can give a metal moments that are too large, or that the real one lacks, and can choose the wrong order.", "r²SCAN's large moments on Mn made several metals' volumes over 5% too large in our tests."], "caution": "The crystal's structure or ground state is in some doubt; see the notes after the results.", "values": {"formation_energy_with_its_atom_put_in_its_element_eV": 2.98, "the_same_with_no_atom_moved_eV": 3.38, "element_as": "fcc Al (space group Fm-3m)", "change_of_net_moment_muB": -2.8}, "structure": {"cell": {"a": 5.837}, "sites": [["Mn", "4a", 0, 0, 0], ["Mn", "4c", 0.25, 0.25, 0.25], ["Co", "4b", 0.5, 0.5, 0.5], ["Al", "4d", 0.75, 0.75, 0.75]], "relaxed_in": "r²SCAN", "starting_structure": "a calculated one from the Materials Project"}, "ground_state": {"method": "r²SCAN", "program": "dft", "energy_above_hull_meV_per_atom": 29, "magnetic_order": "ferrimagnetic"}, "notes_on_the_results": {"notes": ["Relaxing moves the nearest atoms: 10 Mn by between 0.20 Å inwards and 0.03 Å outwards; 4 Co by 0.02 Å inwards on average.", "A learned potential (PET-OMat) gave DFT its first guess, and found no other low minimum by pushing the atoms around this vacancy. DFT also started from the undistorted crystal, and that gave the form that counts. Also relaxed: the same site from its first guess, 0.41 eV higher (its largest move is Mn's 0.85 Å and its shortest new contact is Mn–Mn at 2.75 Å).", "The remaining notes are on the crystal's structure and ground state.", "The crystal lies 29 meV per atom above another structure of this formula, one from our own calculations in space group Fm-3m."]}, "run_times": {"this_property": ["The learned potential PET-OMat, relaxations of a supercell with a vacancy (63 atoms, 1 defect position): 34 s on 16 vCPUs (Intel Xeon).", "r²SCAN relaxation in a fixed cell, with its SCF unconverged (63 atoms, 3×3×3 k-mesh, spin-polarised): 10 min on 16 vCPUs (AMD EPYC).", "r²SCAN relaxation in a fixed cell, 3 runs (3×3×3 k-mesh, spin-polarised): from 4.8 min (64 atoms, 4 steps) to 42 min (63 atoms, 5 steps) on 16 vCPUs (AMD EPYC), summing to 56 min.", "r²SCAN single point, 2 runs (4 atoms, spin-polarised): 4 s (432 k-points) and 16 s (3,456 k-points) on 4 vCPUs (AMD EPYC).", "r²SCAN single point, 3 runs (63 atoms, spin-polarised): from 1.9 min to 14 min (both of those: 3×3×3 k-mesh) on 16 vCPUs (AMD EPYC), summing to 25 min.", "Together these used 24 vCPU-hours.", "Its runs, timed or not, include those on the perfect crystal, but not any shared ones behind its element's energy."]}}